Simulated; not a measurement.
{"series": "Core levels after adsorption of BH3 on bare silicides and aluminides", "what_changes": "the compound", "about": "These values are gathered from the members' own records, and the series may have further members that aren't given here. A pair of members is compared in the methods that have both. The methods disagree on it if two put it in opposite orders, each by more than any stated margin, and it's otherwise too close to tell if one is within that margin. Signs are counted likewise. A percentage is null where the mean size is within the margin. Agreement between methods doesn't show that they're right.", "quantities": [{"quantity": "B 1s binding energy from the Fermi level, in eV", "methods_and_checks": ["Plane-wave PAW DFT in VASP 6.6.1, as the difference of total energies with and without a core hole, corrected on a surface for the hole's periodic images. Each functional takes the same structure, which r²SCAN+rVV10 in our DFT code relaxed, mostly from a learned potential's proposal. Each element's binding energies are tied to one measured line, so the functionals' agreement on their size shows little, and it's their changes between members that test them. The runs have a frozen core, and on our test molecules r²SCAN's 2p shifts of Al, Si, P and S were on average 6 to 7% larger than all-electron PySCF's, by up to 0.6 eV, and some metals' were off by as large a share or more. A small shift whose initial- and final-state parts nearly cancel can be off by a larger one. A member with unlike atoms of an element gives the sort that its note names. Unless the quantity names an element, that atom can be of another element from one member to the next, as the one that binds comes first. Outside metals each face has its own zero, its vacuum level, so a change of binding energy between faces includes that of their potentials, and spectra wouldn't show it as it stands. Members can differ in their site and coverage, and their own records have the known errors."], "members": [{"member": "bare C54-TiSi₂(001)", "note": "1s of B in BH3, bonded to 3 H, and to Si and 2 Ti of the surface; its sort is unchecked against measurements", "r²SCAN": 188.03, "RPBE": 188.41, "PBEsol": 188.34}, {"member": "bare CoSi₂(111), ending in a Si–Co–Si trilayer", "note": "1s of B in BH3, bonded to 3 H, and to Si and Co of the surface; its sort is unchecked against measurements", "r²SCAN": 187.16, "RPBE": 187.6, "PBEsol": 187.54}, {"member": "bare NiSi(010), in the setting Pnma, whose b is the shortest axis", "note": "1s of B in BH3, bonded to 3 H, and to Si and 2 Ni of the surface; its sort is unchecked against measurements", "r²SCAN": 188.66, "RPBE": 189.03, "PBEsol": 188.94}, {"member": "bare NiAl(110)", "note": "1s of B in BH3, bonded to 3 H, and to 2 Ni and Al of the surface; its sort is unchecked against measurements", "r²SCAN": 188.02, "RPBE": 188.44, "PBEsol": 188.37}, {"member": "bare RuAl(110)", "note": "1s of B in BH3, bonded to 3 H, and to 2 Ru and Al of the surface; its own record has a doubt; its sort is unchecked against measurements", "r²SCAN": 188.84, "RPBE": 189.19, "PBEsol": 189.11}], "agreement": {"margin": 0.1, "all methods": {"on_each_member's_sign": {"agree": 5, "disagree": 0}, "on_each_pair's_order": {"agree": 9, "disagree": 0, "too_close_to_tell": 1}}, "RPBE against r²SCAN": {"on_each_member's_sign": {"agree": 5, "disagree": 0}, "on_each_pair's_order": {"agree": 9, "disagree": 0, "too_close_to_tell": 1}, "mean_difference": 0.392, "mean_absolute_difference_as_percent_of_the_mean_size": 0.2, "mean_absolute_difference_in_changes_between_members_as_percent_of_their_mean_size": 5.7}, "PBEsol against r²SCAN": {"on_each_member's_sign": {"agree": 5, "disagree": 0}, "on_each_pair's_order": {"agree": 9, "disagree": 0, "too_close_to_tell": 1}, "mean_difference": 0.318, "mean_absolute_difference_as_percent_of_the_mean_size": 0.2, "mean_absolute_difference_in_changes_between_members_as_percent_of_their_mean_size": 7.2}}}, {"quantity": "shift from free BH3's B bonded to 3 H, in eV", "methods_and_checks": ["Plane-wave PAW DFT in VASP 6.6.1, as the difference of total energies with and without a core hole, corrected on a surface for the hole's periodic images. Each functional takes the same structure, which r²SCAN+rVV10 in our DFT code relaxed, mostly from a learned potential's proposal. Each element's binding energies are tied to one measured line, so the functionals' agreement on their size shows little, and it's their changes between members that test them. The runs have a frozen core, and on our test molecules r²SCAN's 2p shifts of Al, Si, P and S were on average 6 to 7% larger than all-electron PySCF's, by up to 0.6 eV, and some metals' were off by as large a share or more. A small shift whose initial- and final-state parts nearly cancel can be off by a larger one. A member with unlike atoms of an element gives the sort that its note names. Unless the quantity names an element, that atom can be of another element from one member to the next, as the one that binds comes first. Outside metals each face has its own zero, its vacuum level, so a change of binding energy between faces includes that of their potentials, and spectra wouldn't show it as it stands. Members can differ in their site and coverage, and their own records have the known errors."], "members": [{"member": "bare C54-TiSi₂(001)", "note": "1s of B in BH3, bonded to 3 H, and to Si and 2 Ti of the surface; counted from free BH3's B bonded to 3 H; its sort is unchecked against measurements", "r²SCAN": -6.05, "RPBE": -6.15, "PBEsol": -6.01}, {"member": "bare CoSi₂(111), ending in a Si–Co–Si trilayer", "note": "1s of B in BH3, bonded to 3 H, and to Si and Co of the surface; counted from free BH3's B bonded to 3 H; its sort is unchecked against measurements", "r²SCAN": -5.39, "RPBE": -5.56, "PBEsol": -5.45}, {"member": "bare NiSi(010), in the setting Pnma, whose b is the shortest axis", "note": "1s of B in BH3, bonded to 3 H, and to Si and 2 Ni of the surface; counted from free BH3's B bonded to 3 H; its sort is unchecked against measurements", "r²SCAN": -4.46, "RPBE": -4.65, "PBEsol": -4.52}, {"member": "bare NiAl(110)", "note": "1s of B in BH3, bonded to 3 H, and to 2 Ni and Al of the surface; counted from free BH3's B bonded to 3 H; its sort is unchecked against measurements", "r²SCAN": -4.99, "RPBE": -5.16, "PBEsol": -5.01}, {"member": "bare RuAl(110)", "note": "1s of B in BH3, bonded to 3 H, and to 2 Ru and Al of the surface; counted from free BH3's B bonded to 3 H; its own record has a doubt; its sort is unchecked against measurements", "r²SCAN": -4.25, "RPBE": -4.45, "PBEsol": -4.28}], "agreement": {"margin": 0.1, "all methods": {"on_each_member's_sign": {"agree": 5, "disagree": 0}, "on_each_pair's_order": {"agree": 10, "disagree": 0}}, "RPBE against r²SCAN": {"on_each_member's_sign": {"agree": 5, "disagree": 0}, "on_each_pair's_order": {"agree": 10, "disagree": 0}, "mean_difference": -0.166, "mean_absolute_difference_as_percent_of_the_mean_size": 3.3, "mean_absolute_difference_in_changes_between_members_as_percent_of_their_mean_size": 4.9}, "PBEsol against r²SCAN": {"on_each_member's_sign": {"agree": 5, "disagree": 0}, "on_each_pair's_order": {"agree": 10, "disagree": 0}, "mean_difference": -0.026, "mean_absolute_difference_as_percent_of_the_mean_size": 0.8, "mean_absolute_difference_in_changes_between_members_as_percent_of_their_mean_size": 5.3}}}, {"quantity": "shift from the substrate's own line, of a surface atom that the species has changed, in eV", "methods_and_checks": ["Plane-wave PAW DFT in VASP 6.6.1, as the difference of total energies with and without a core hole, corrected on a surface for the hole's periodic images. Each functional takes the same structure, which r²SCAN+rVV10 in our DFT code relaxed, mostly from a learned potential's proposal. Each element's binding energies are tied to one measured line, so the functionals' agreement on their size shows little, and it's their changes between members that test them. The runs have a frozen core, and on our test molecules r²SCAN's 2p shifts of Al, Si, P and S were on average 6 to 7% larger than all-electron PySCF's, by up to 0.6 eV, and some metals' were off by as large a share or more. A small shift whose initial- and final-state parts nearly cancel can be off by a larger one. A member with unlike atoms of an element gives the sort that its note names. Unless the quantity names an element, that atom can be of another element from one member to the next, as the one that binds comes first. Outside metals each face has its own zero, its vacuum level, so a change of binding energy between faces includes that of their potentials, and spectra wouldn't show it as it stands. Members can differ in their site and coverage, and their own records have the known errors."], "members": [{"member": "bare C54-TiSi₂(001)", "note": "2p3/2 of surface Ti bonded to H and 8 Si, and to B of the species; its sort is unchecked against measurements", "r²SCAN": 0.62, "RPBE": 0.58, "PBEsol": 0.58}, {"member": "bare CoSi₂(111), ending in a Si–Co–Si trilayer", "note": "2p3/2 of surface Co bonded to H and 7 Si, and to B of the species; its sort is unchecked against measurements", "r²SCAN": -0.07, "RPBE": -0.08, "PBEsol": -0.07}, {"member": "bare NiSi(010), in the setting Pnma, whose b is the shortest axis", "note": "2p3/2 of surface Ni bonded to H and 4 Si, and to B of the species; its sort is unchecked against measurements", "r²SCAN": -0.64, "RPBE": -0.62, "PBEsol": -0.61}, {"member": "bare NiAl(110)", "note": "2p3/2 of surface Ni bonded to H, 6 Al and 4 Ni, and to B of the species; its sort is unchecked against measurements", "r²SCAN": 0.03, "RPBE": 0.02, "PBEsol": 0.02}, {"member": "bare RuAl(110)", "note": "3d5/2 of surface Ru bonded to H, 6 Al and 4 Ru, and to B of the species; its own record has a doubt; its sort is unchecked against measurements", "r²SCAN": 0.39, "RPBE": 0.36, "PBEsol": 0.33}], "agreement": {"margin": 0.1, "all methods": {"on_each_member's_sign": {"agree": 3, "disagree": 0, "too_close_to_tell": 2}, "on_each_pair's_order": {"agree": 9, "disagree": 0, "too_close_to_tell": 1}}, "RPBE against r²SCAN": {"on_each_member's_sign": {"agree": 3, "disagree": 0, "too_close_to_tell": 2}, "on_each_pair's_order": {"agree": 9, "disagree": 0, "too_close_to_tell": 1}, "mean_difference": -0.014, "mean_absolute_difference_as_percent_of_the_mean_size": 6.3, "mean_absolute_difference_in_changes_between_members_as_percent_of_their_mean_size": 4.7}, "PBEsol against r²SCAN": {"on_each_member's_sign": {"agree": 3, "disagree": 0, "too_close_to_tell": 2}, "on_each_pair's_order": {"agree": 9, "disagree": 0, "too_close_to_tell": 1}, "mean_difference": -0.016, "mean_absolute_difference_as_percent_of_the_mean_size": 8.0, "mean_absolute_difference_in_changes_between_members_as_percent_of_their_mean_size": 7.4}}}]}